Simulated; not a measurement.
{"reaction": "TiCl4(C2H4) → TiCl4 + C2H4", "what": "Loss of C2H4 from tetrachloro(ethylene)titanium as a neutral molecule, in the gas", "ligands": {"C2H4": "ethylene"}, "about": "Each species is calculated as one uncharged molecule in vacuum, in its lowest form found, whatever its form in a real solid, liquid or vapour. Molecules are chosen to fill series, and some have never been made.", "series": ["Loss of C2H4 from MCl4(C2H4) as a neutral molecule, in the gas", "Loss of L from TiCl4L as a neutral molecule, in the gas", "Loss of C2H4 from Ti(C2H4)Z4 as a neutral molecule, in the gas"], "method": {"program": "The DFT code, in Gaussian basis sets, with all electrons and scalar relativity (X2C).", "structures": "Shapes, conformers and spins were searched with the learned potential OrbMol-v2. The lowest few of each spin were then relaxed in PBE0-D3(BJ), which also gave the harmonic vibrations. That used x2c-TZVPPall on C and H, and the energies' basis on other atoms.", "energies": "Single points on those structures, each with a search for lower electronic states, in x2c-TZVPPall (quadruple zeta from K on) with added diffuse functions, and with no counterpoise correction. Open shells are unrestricted, and so is a singlet where that lowers it. Each species has the spin that is lowest in ωB97M-V, which is the main method. ωB97M(2) is a double hybrid.", "CCSD(T)": "On restricted Hartree–Fock orbitals, in x2c-TZVPPall, plus MP2's change on going to x2c-QZVPPall with added diffuse functions. Hf to Hg instead have cc-pwCVTZ-PP and cc-pwCVQZ-PP, with core potentials. The valence is correlated, with any shells just under it, and the rest is frozen. It isn't extrapolated to a complete basis.", "thermal_terms": "An ideal gas at 1 bar, of rigid rotors with PBE0-D3(BJ)'s unscaled harmonic vibrations. The entropy of modes under about 100 cm⁻¹ is damped by Grimme's formula. Only one conformer counts, so entropies and free energies of floppy molecules are rough. All the methods share these terms, and the spin–orbit shift.", "charges_and_bond_orders": "Intrinsic charges and spin populations come from the DFT code's own form of intrinsic atomic orbitals, and bond orders are Wiberg–Mayer indices in similar orbitals.", "spin_orbit_coupling": "Only degenerate radicals' first-order lowering is counted, from their PBE0 orbitals, or for a free atom from the DFT code's built-in PBE atom."}, "check_against_measurements": "This reaction counts as unchecked, as the check had too few cases like it. On 25 measured binding enthalpies of neutral ligands (mostly CO on transition metals, and amines and ethers on group 13), ωB97M-V is off by a mean of 13 kJ/mol (12%), and misses the marks that were set beforehand.", "check_of_the_search": "Of 139 random reactions that were searched again, with 2.5 times the effort and other random starts, 0 of 263 species and 2 of 32 saddles came out over 4 kJ/mol lower. The largest fall in a barrier was 41 kJ/mol (13%). The reaction enthalpies moved by a mean of 0.1 kJ/mol (0.04%). That leaves out 1 whose repeat hadn't ended.", "products_less_reactants": {"enthalpy_at_298_K_kJ_per_mol": {"ωB97M-V": 6.2, "PBE0-D3(BJ)": 7.2, "r²SCAN-D4": 5.3, "ωB97M(2)": 5.2, "CCSD(T)": 6.2}, "agreement": "The 5 values agree on its sign. They span 2 kJ/mol, or 33% of ωB97M-V's.", "its_parts_kJ_per_mol": {"ωB97M-V electronic energy": 11.3, "spin–orbit shift": 0.0, "PBE0-D3(BJ) zero-point energy": -2.3, "heating to 298 K": -2.8}, "PBE0-D3(BJ)_entropy_at_298_K_J_per_mol_K": 101, "ωB97M-V_Gibbs_energy_at_1_bar_kJ_per_mol": {"298 K": -24, "500 K": -48, "700 K": -73}, "D3(BJ)_dispersion's_part_of_PBE0's_value_kJ_per_mol": 11.4}, "the_broken_bond_in_PBE0-D3(BJ)": {"ligand": "C2H4", "binds": "not bonded to the centre", "distances_Å": {"Ti–C": [3.926, 3.931]}, "sum_of_those_bonds'_orders": 0.0, "ligand's_intrinsic_charge_e": 0.0, "ligand's_Bader_charge_e": 0.01, "electronic_energy_to_part_the_unrelaxed_fragments_kJ_per_mol": 13, "their_relaxation_afterwards_kJ_per_mol": {"the rest": -1, "the ligand": 0}}, "ceilings_on_the_rate": {"method": "A rough ceiling, as no path was searched: the equilibrium constant, times the rate at which the two products would rejoin if every collision of hard spheres 5 Å across did so, and at most kT/h. A barrier to rejoining, a change of spin or the need to line up makes the real rate lower, perhaps by powers of ten. It's the forward rate alone, in the high-pressure limit, so a small molecule at a reactor's pressure can be far slower, and a surface far faster. The rates aren't checked against measurements, and an error of 10 kJ/mol changes one 8-fold at 300 °C. The methods share their entropies, whose error can be tenfold too, and isn't in the spread.", "200 °C": "In every method it's at the cap that kT/h sets, 10^13.0 per s, so the energies don't limit it.", "300 °C": "In every method it's at the cap that kT/h sets, 10^13.1 per s, so the energies don't limit it.", "400 °C": "In every method it's at the cap that kT/h sets, 10^13.1 per s, so the energies don't limit it."}, "species": [{"species": "TiCl4(C2H4)", "name": "tetrachloro(ethylene)titanium", "formula": "C2H4Cl4Ti", "spin": "singlet", "starts_relaxed": {"by the learned potential": 48, "by DFT, until clearly higher": 4}, "in_PBE0-D3(BJ)": {"bonds_to_the_centre": [{"ligand": "Cl", "count": 4, "distances_Å": {"Ti–Cl": 2.167}, "bond_order": 1.07, "relaxed_force_constant_N_per_m": 260, "ligand's_intrinsic_charge_e": -0.3}, {"ligand": "C2H4", "count": 1, "binds": "not bonded to the centre", "distances_Å": {"Ti–C": [3.926, 3.931]}, "sum_of_those_bonds'_orders": 0.0, "ligand's_intrinsic_charge_e": 0.0}], "angles_degrees": {"Cl–Ti–Cl": [108, 111]}, "centre's_charge_e": {"intrinsic": 1.18, "Bader": 2.07}, "dipole_moment_D": 0.41, "highest_filled_level_eV": -8.01, "orbital_gap_eV": 4.38, "zero_point_energy_kJ_per_mol": 151.7, "entropy_at_298_K_J_per_mol_K": 469, "strongest_harmonic_infrared_bands_[cm⁻¹,km/mol]": [[503, 303], [508, 132], [986, 133], [1467, 10], [3252, 10]], "atoms_Å": "Ti 0.000 0.000 0.000; Cl 1.822 0.105 -1.168; Cl -1.647 0.507 -1.306; Cl -0.342 -2.005 0.741; Cl 0.026 1.438 1.617; C 3.139 -0.241 2.355; C 2.987 -1.518 2.045; H 3.537 0.473 1.643; H 2.868 0.144 3.331; H 3.256 -1.902 1.067; H 2.588 -2.233 2.755"}}, {"species": "TiCl4", "name": "titanium tetrachloride", "formula": "Cl4Ti", "spin": "singlet", "starts_relaxed": {"by the learned potential": 16, "by DFT, until clearly higher": 3}, "in_PBE0-D3(BJ)": {"bonds_to_the_centre": [{"ligand": "Cl", "count": 4, "distances_Å": {"Ti–Cl": 2.163}, "bond_order": 1.08, "relaxed_force_constant_N_per_m": 269, "ligand's_intrinsic_charge_e": -0.29}], "angles_degrees": {"Cl–Ti–Cl": [109]}, "centre's_charge_e": {"intrinsic": 1.18, "Bader": 2.06}, "dipole_moment_D": 0.0, "highest_filled_level_eV": -9.63, "orbital_gap_eV": 5.93, "zero_point_energy_kJ_per_mol": 15.2, "entropy_at_298_K_J_per_mol_K": 351, "strongest_harmonic_infrared_bands_[cm⁻¹,km/mol]": [[509, 438]], "atoms_Å": "Ti 0.000 0.000 0.000; Cl 1.561 -1.172 -0.932; Cl 0.659 2.050 0.199; Cl -0.437 -0.809 1.957; Cl -1.782 -0.070 -1.223"}}, {"species": "C2H4", "name": "ethylene", "formula": "C2H4", "smiles": "C=C", "spin": "singlet"}], "notes_on_the_results": {"remarks": ["In the lowest form found, C2H4 is only loosely held, over 1.3 times the sum of the covalent radii from the centre."]}, "run_times": ["search over shapes, conformers and spins, with the learned potential OrbMol-v2, 3 runs (5 to 11 atoms): 14 to 93 s each on 4 vCPUs (AMD EPYC).", "PBE0-D3(BJ) relaxations and vibrations, in the DFT code (11 atoms): 247 s on 8 vCPUs (AMD EPYC).", "single points in four functionals, with PBE0's charges and bond orders, in the DFT code (11 atoms): 87 s on 8 vCPUs (AMD EPYC).", "PBE0-D3(BJ) relaxations and vibrations, in the DFT code, 2 runs (5 to 6 atoms): 10 to 136 s each on 4 vCPUs (AMD EPYC).", "single points in four functionals, with PBE0's charges and bond orders, in the DFT code, 2 runs (5 to 6 atoms): 17 to 36 s each on 4 vCPUs (AMD EPYC).", "CCSD(T) in a triple-zeta basis, and MP2 in a quadruple-zeta one, in the DFT code (11 atoms): 171 s on 16 vCPUs (Intel Xeon).", "CCSD(T) in a triple-zeta basis, and MP2 in a quadruple-zeta one, in the DFT code (5 atoms): 25 s on 8 vCPUs (AMD EPYC).", "CCSD(T) in a triple-zeta basis, and MP2 in a quadruple-zeta one, in the DFT code (6 atoms): 5 s on 4 vCPUs (AMD EPYC).", "PBE0-D3(BJ) single points of the two unrelaxed fragments, in the DFT code (5 atoms): 15 s on 4 vCPUs (AMD EPYC)."]}